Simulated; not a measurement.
{"formula": "Ba6AgZn5", "space_group": "Cmmm", "property": "optical response and colour of a metal", "method": {"name": "r²SCAN", "program": "dft", "known_error": "In our tests on 21 metals, its reflectance near 633 nm missed the measured one by 4 percentage points in the median, but by 19 to 28 in copper, TiN and AuAl₂, and in an earlier test by 38 in VN."}, "notes": ["The spectrum is that of independent particles, without local fields or spin–orbit coupling. The free electrons' damping isn't calculated, but taken as 0.1 eV. The transitions between bands are smeared by 0.1 eV, and their lifetimes, which would smooth peaks and dips, are left out.", "A reflectance is a flat surface's at normal incidence, and the colour is that of its mirror reflection in daylight. They and ε are means over polarisations. The film is free-standing and has that mean ε, and the sunlight is AM1.5G. The sphere is far smaller than the wavelength, and a value for a range is a mean over photon energy. The dip is the lowest clear local minimum from 390 to 750 nm, and its place is only rough.", "The lowest plasmon is taken as the first energy at which ε₁ rises through zero with an ε₂ under 2, or under 5 if that zero is sharp. The strongest peak of energy loss can lie far higher."], "values": {"unscreened_plasma_energy_of_free_electrons_eV": 3.76, "least_unscreened_plasma_energy_over_polarisations_eV": 3.66, "polarisation_of_plasmon_and_onset": "none, as they are those of the mean ε", "lowest_plasmon_eV": 3.53, "interband_onset_eV": null, "width_of_clear_window_above_plasmon_eV": 0.0, "reflectance_percent": {"450 nm": 60, "550 nm": 53, "633 nm": 44, "650 nm": 45}, "permittivity_at_633_nm": {"ε1": -1.2, "ε2": 9.7}, "dip_in_reflectance": {"wavelength_nm": 630, "reflectance_percent": 44}, "interband_ε2": {"0.5 eV": 38, "0.75 eV": 22, "1 eV": 22, "1.25 eV": 18, "1.5 eV": 11, "2 eV": 10, "3 eV": 4.2, "5 eV": 3.2}, "plasmonic_quality_−ε1/ε2_at_633_nm": 0.12, "colour_CIELAB": {"L*": 78, "a*": -5, "b*": -7, "C*": 9}, "sunlight_absorbed_by_an_opaque_piece_percent": 38, "daylight_through_a_10_nm_film_percent": 36, "width_of_hyperbolic_range_eV": 0.0, "absorption_of_a_small_sphere_in_water_um2_per_um3": {"400 to 700 nm": 36, "700 to 1350 nm": 8.9}, "mean_interband_ε2_from_800_to_2500_nm": 20}, "structure": {"cell": {"a": 5.769, "b": 17.368, "c": 8.14}, "sites": [["Ba", "4k", 0, 0, 0.2508], ["Ba", "8n", 0, 0.3338, 0.2517], ["Ag", "2b", 0.5, 0, 0], ["Zn", "2c", 0.5, 0, 0.5], ["Zn", "4i", 0, 0.1731, 0], ["Zn", "4j", 0, 0.1653, 0.5]], "relaxed_in": "r²SCAN", "starting_structure": "a calculated one from the Alexandria database"}, "ground_state": {"method": "r²SCAN", "program": "dft", "energy_above_hull_meV_per_atom": 37, "magnetic_order": "none"}, "notes_on_the_results": {"notes": ["The free electrons' plasma energy is 3.76 eV (3.9 along a, 3.7 along b and 3.7 along c). With the transitions between bands, the lowest plasmon lies at 3.53 eV, where the mean ε₁ rises through zero and ε₂, with the free electrons' part, is 2.7. With such a loss a zero counts only if its width is under a fifth of its energy, and this one's width is 0.55 eV. By axis, the lowest plasmons are: 3.55 eV along a, 3.54 eV along b and 3.49 eV along c.", "Up to 8 eV, the mean ε₂ of the transitions between bands has local peaks of 12 at 2.2 eV and 7.1 at 4.0 eV. It is already over 1 at 0.3 eV, the lowest energy that is looked at, so no onset is given. It is over 1 at the plasmon, so no clear window, in which it would stay under 1, opens there.", "Between 0.5 and 5 eV, a small sphere of it in water absorbs with its most prominent peak at 3.28 eV, where its cross-section for each volume is 97 μm² per μm³ and ε is −2.4 + 3.2i for the polarisation that absorbs most. By 5 eV that cross-section has risen further, to 151. The sphere's plasmon needs ε₁ near −3.5 and a small ε₂."]}, "run_times": {"this_property": ["r²SCAN single point with independent-particle optics (12 atoms, 144 k-points, 210 bands, k·p interpolation between the k-points): 3.4 min on 4 vCPUs (AMD EPYC)."]}}